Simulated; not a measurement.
{"formula": "AgPtTe4", "space_group": "C2/m", "property": "plasma frequency and Fermi velocity", "method": {"name": "r²SCAN+rVV10", "program": "The DFT code and BoltzTraP2 26.3.1", "known_error": "In our tests on 28 metals, its plasma frequencies missed the measured ones by 13% in the median and were mostly too high, most of all in the magnets Fe and FeSn, at 1.7 and 2.6 times the measured."}, "notes": ["BoltzTraP2 interpolated the bands from 2886 irreducible k-points. The sums over the Fermi surface are at 300 K, without spin–orbit coupling. The plasma frequency is Drude's, unscreened. All electrons are taken to have one mean free path λ, which isn't calculated. Correlations that make electrons heavier are left out."], "structure": {"cell": {"a": 12.618, "b": 4.063, "c": 7.256, "beta": 124.18}, "sites": [["Ag", "2a", 0, 0, 0], ["Pt", "2d", 0, 0.5, 0.5], ["Te", "4i", 0.1302, 0, 0.7875], ["Te", "4i", 0.3555, 0, 0.6672]], "relaxed_in": "r²SCAN+rVV10", "starting_structure": "a calculated one from the Alexandria database"}, "values": {"plasma_frequency_eV": 4.41, "rms_fermi_velocity_1e5_m_per_s": 6.68, "resistivity_times_mean_free_path_1e-16_ohm_m2": 18.2, "lowest_plasma_frequency_eV": 3.88, "highest_plasma_frequency_eV": 4.82, "resistivity_times_mean_free_path_along_best_axis_1e-16_ohm_m2": 16.0, "resistivity_times_mean_free_path_along_worst_axis_1e-16_ohm_m2": 20.9}, "ground_state": {"method": "r²SCAN+rVV10", "program": "dft", "energy_above_hull_meV_per_atom": 30, "magnetic_order": "none"}, "notes_on_the_results": {"notes": ["The plasma frequency is 4.82 eV at 26° from the normal to the ab plane, 4.48 along b and 3.88 at 6° from [10−1], with a root mean square of 4.41. On their own k-mesh, these sums have 0.43 states per eV and atom at the Fermi level.", "The resistivity times λ is 16.0 × 10⁻¹⁶ Ω m² at 24° from the normal to the ab plane, 18.4 along b and 20.9 at 4° from [10−1], with a harmonic mean of 18.2."]}, "run_times": {"this_property": ["r²SCAN+rVV10 single point with band energies, 8 runs (6 atoms, 288 k-points): from 6 s (bands at 152 k-points) to 45 s (bands at 1,009 k-points) on 16 vCPUs, summing to 2.5 min.", "BoltzTraP2, band interpolation and Boltzmann transport, 4 runs (6 atoms, 5 bands): from 10 s (1,009 irreducible k-points) to 54 s (2,886 irreducible k-points) on 4 vCPUs (AMD EPYC), summing to 87 s.", "Together these used 45 vCPU-minutes."]}}